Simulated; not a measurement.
{"series": "Permittivity and gap: Ruddlesden–Popper Sr₄Ti₃O₁₀ with 1 M for Sr in 2 formula units, stress-free", "what_changes": "M", "about": "These values are gathered from the members' own records, and the series may have further members that aren't given here. A pair of members is compared in the methods that have both. The methods disagree on it if two put it in opposite orders, each by more than any stated margin, and it's otherwise too close to tell if one is within that margin. Signs are counted likewise. A percentage is null where the mean size is within the margin. Agreement between methods doesn't show that they're right.", "quantities": [{"quantity": "1000 over the mean static permittivity", "methods_and_checks": ["DFT in VASP at 0 K, in small ordered cells, from structures that the learned potential PET-MAD proposed. Each functional has its own relaxations. A ferroelectric cell's permittivity is that of one frozen domain. So a dopant or strain that makes it more polar can lower it here, and yet raise it at room temperature, by bringing the Curie point nearer. No such permittivity has a check against measurements. Of the checks against measurements that bear on such cells, r²SCAN+rVV10 passed 2 and missed 3, as the members' records say. It missed the check of changes with doping and alloying. A doped cell is one arrangement in one shape of cell, either of which can decide the sign of a change."], "agreement": {"margin": 0.3, "all methods": {"on_each_pair's_order": {"agree": 3, "disagree": 0}}, "LDA against r²SCAN+rVV10": {"on_each_pair's_order": {"agree": 3, "disagree": 0}, "mean_difference": 2.2, "mean_absolute_difference_as_percent_of_the_mean_size": 43.7}}}, {"quantity": "the permittivity between fields of ±1 MV/cm along the most polarisable axis", "methods_and_checks": ["DFT in VASP at 0 K, in small ordered cells, from structures that the learned potential PET-MAD proposed. Each functional has its own relaxations. Of the checks against measurements that bear on such cells, r²SCAN+rVV10 passed none and missed 1, as the members' records say. A doped cell is one arrangement in one shape of cell, either of which can decide the sign of a change."], "agreement": {"margin": 4.5, "all methods": {"on_each_pair's_order": {"agree": 2, "disagree": 0, "too_close_to_tell": 1}}, "LDA against r²SCAN+rVV10": {"on_each_pair's_order": {"agree": 2, "disagree": 0, "too_close_to_tell": 1}, "mean_difference": -16.3, "mean_absolute_difference_as_percent_of_the_mean_size": 10.5}}}, {"quantity": "the gap, in eV", "methods_and_checks": ["DFT in VASP at 0 K, in small ordered cells, from structures that the learned potential PET-MAD proposed. Each functional has its own relaxations, but for the hybrids and any G₀W₀, which are on the r²SCAN+rVV10 structures. Of the checks against measurements that bear on such cells, HSE06 passed 1 and missed none, as the members' records say. A doped cell is one arrangement in one shape of cell, either of which can decide the sign of a change."], "agreement": {"margin": 0.02, "all methods": {"on_each_pair's_order": {"agree": 3, "disagree": 0}}, "LDA against r²SCAN+rVV10": {"on_each_pair's_order": {"agree": 3, "disagree": 0}, "mean_difference": -0.41, "mean_absolute_difference_as_percent_of_the_mean_size": 19.6}, "HSE06 against r²SCAN+rVV10": {"on_each_pair's_order": {"agree": 3, "disagree": 0}, "mean_difference": 1.03, "mean_absolute_difference_as_percent_of_the_mean_size": 49.4}, "dielectric-dependent hybrid against r²SCAN+rVV10": {"on_each_pair's_order": {"agree": 3, "disagree": 0}, "mean_difference": 1.1, "mean_absolute_difference_as_percent_of_the_mean_size": 52.5}}}]}